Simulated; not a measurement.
{"formula": "Ca2AgCoN2", "space_group": "Pmmm", "property": "magnetic ground state among collinear orders", "method": {"name": "r²SCAN", "program": "dft", "known_error": "On insulators without a U in our tests, it told rightly whether a magnet has a net moment or is an antiferromagnet in 124 of 135, missed measured ordered moments by 0.4 μB on average, and gave an order to 9 of 22 that really have none. Its competing phases and elements may have used any of our builds. Put on one zero, their energies agreed within 0.13 meV per atom in nine of ten, but about one magnetic run in fifty ended in another state."}, "notes": ["The moments are spins alone, and a site's is that within a sphere whose radius is about 0.4 of its atom's shortest bond."], "caution": "Some of these results are doubtful; see the notes after them.", "structure": {"cell": {"a": 3.513, "b": 4.108, "c": 6.709}, "sites": [["Ag", "1a", 0, 0, 0], ["Ca", "2t", 0.5, 0.5, 0.2504], ["Co", "1c", 0, 0, 0.5], ["N", "1d", 0.5, 0, 0.5], ["N", "1e", 0, 0.5, 0]], "relaxed_in": "r²SCAN", "starting_structure": "a calculated one from the Open Quantum Materials Database"}, "values": {"magnetic_order": "antiferromagnetic", "kind_of_order_is_decided_in_this_method": true, "net_moment_μB_per_formula_unit": 0.0, "site_moments_μB": {"Co": [1.37, -1.37]}, "list_of_orders": [{"order": "spins opposed in all of the Co–Co pairs at 3.51 Å, all at 4.11 Å and none at 6.71 Å", "energy_meV_per_magnetic_atom": -387}, {"order": "the ground state's order (spins opposed in all of the Co–Co pairs at 3.51 Å, all at 4.11 Å and all at 6.71 Å)", "energy_meV_per_magnetic_atom": -387}, {"order": "spins opposed in all of the Co–Co pairs at 3.51 Å, none at 4.11 Å and none at 6.71 Å", "energy_meV_per_magnetic_atom": -370}, {"order": "spins opposed in half of the Co–Co pairs at 3.51 Å, all at 4.11 Å and none at 6.71 Å", "energy_meV_per_magnetic_atom": -182}, {"order": "no moments", "energy_meV_per_magnetic_atom": 0}]}, "ground_state": {"method": "r²SCAN", "program": "dft", "energy_above_hull_meV_per_atom": 130}, "notes_on_the_results": {"notes": ["By their coarse meshes of k-points, the list's energies can be several meV off.", "Spins are opposed in all of the Co–Co pairs at 3.51 Å and in all at 4.11 Å. The spins form alternating (111) layers, 2.5 Å apart. The pairs that N bridges at over 140° are Co–N–Co at 3.51 Å (180°), all opposed.", "This is the lowest state found from 24 collinear starts. The list's distances and energies, per Co, are from rougher runs with fewer k-points, on one structure close to the final one. With the two compared states relaxed and with the full k-points, this state lies 354 meV per Co below the state without moments. The list leaves out further states, from +59 up. In the list, the state at 0 is a metal.", "Without a U, the gap in r²SCAN of a compound with moments on an open d shell can be several times too narrow."]}}